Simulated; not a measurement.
{"formula": "Tl3Np2PuSe6", "space_group": "C2/m", "property": "a calculation that gave no result", "of": {"calculation": "an absorption spectrum", "settings": {"gap": "HSE06", "wavelength": 589, "thickness": 500}}, "method": {"name": "an absorption spectrum, for the crystal as relaxed in r²SCAN+rVV10", "program": "dft"}, "notes": ["The remaining notes are on the crystal's structure and ground state.", "A partly filled 5f shell has several states in r²SCAN, and a calculation can end in one that is up to 0.1 eV per atom above the lowest, with another gap and another ranking of the magnetic orders.", "The ground state's moments on neptunium and plutonium are the spins alone, without the orbital moments that spin–orbit coupling brings. The real moments on neptunium and plutonium, and their order, may be quite different, or they may vanish.", "The ground state leaves out spin–orbit coupling, which may narrow its gap.", "r²SCAN+rVV10 can choose the wrong magnetic order, or give one to a crystal that really has none."], "caution": "The crystal's structure or ground state is in some doubt; see the notes after the results.", "structure": {"cell": {"a": 7.349, "b": 12.831, "c": 8.024, "beta": 108}, "sites": [["Tl", "2a", 0, 0, 0], ["Tl", "4g", 0, 0.3339, 0], ["Np", "4h", 0, 0.1667, 0.5], ["Pu", "2d", 0, 0.5, 0.5], ["Se", "4i", 0.2373, 0, 0.7097], ["Se", "8j", 0.2363, 0.3336, 0.7098]], "relaxed_in": "r²SCAN+rVV10", "starting_structure": "a calculated one from the Alexandria database"}, "ground_state": {"method": "r²SCAN+rVV10", "program": "dft", "energy_above_hull_meV_per_atom": 0, "magnetic_order": "antiferromagnetic"}, "notes_on_the_results": {"notes": ["The electrons settled in another state when the spectrum was calculated.", "The remaining notes are on the crystal's structure and ground state.", "In r²SCAN+rVV10, a gap as narrow as this crystal's is often half the real one, or less."]}, "run_times": {"this_calculation": ["r²SCAN+rVV10 single point with independent-particle optics, with its SCF unconverged, 3 runs (24 atoms, 120 k-points, spin-polarised): from 9.2 min (198 empty bands) to 28 min (1 k-point for the optics, 110 empty bands) on 16 vCPUs (Intel Xeon), summing to 49 min.", "r²SCAN+rVV10 single point with independent-particle optics (24 atoms, 120 k-points, 1 k-point for the optics, 110 empty bands, spin-polarised): 23 min on 32 vCPUs (Intel Xeon).", "Together these used 25 vCPU-hours."]}}